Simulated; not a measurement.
{"formula": "TiV3(PO4)6", "space_group": "R3", "property": "effective masses", "method": {"name": "r²SCAN+U without spin–orbit coupling or phonons, as the bare bands' conductivity masses, averaged over each edge's carriers at 300 K", "program": "The DFT code and BoltzTraP2 26.3.1"}, "notes": ["A carrier's mass is the harmonic mean over directions.", "The distance to the next band is the least at one k-point, among the states within 0.1 eV of the edge.", "A density-of-states mass is that of one band with both spins which would hold as many carriers.", "The moments are held in their order, which a real crystal may have lost at 300 K. Another order, even of nearly the same energy, can halve or double a heavy mass.", "Values are capped at 50 mₑ. A heavier mass is only rough, and the interpolation's noise can make it far too light.", "These masses can depend strongly on the U, and with the same U two codes differed by a quarter in one of our tests. Real carriers in such a crystal may hop as small polarons, which are left out.", "Coordinates of k are in the reciprocal axes of the conventional cell.", "The remaining notes are on the crystal's structure and ground state.", "r²SCAN+U can choose the wrong magnetic order, or give one to a crystal that really has none.", "A U can give moments to a compound with one d electron that really has none, as it does the metal SrVO₃, and VO₂, whose ions really pair."], "caution": "Some of these results are doubtful; see the notes after them.", "values": {"electron_mass_mₑ": 6.8, "electron_masses_by_direction_mₑ": {"in the ab plane": 6.1, "along c": 8.8}, "electron_density_of_states_mass_mₑ": 7.1, "effective_density_of_conduction_states_at_300_K_per_cm3": 4.7e+20, "conduction_bottom_at": "near k = (0.34, −0.21, 0.32)", "distance_to_the_next_conduction_band_of_its_spin_eV": 0.01, "distance_to_the_conduction_bottom_of_the_other_spin_eV": 0.08, "hole_mass_mₑ": "over 50", "hole_masses_by_direction_mₑ": {"in the ab plane": "over 50", "along c": 42}, "hole_density_of_states_mass_mₑ": 14, "effective_density_of_valence_states_at_300_K_per_cm3": 1.4e+21, "valence_top_at": "near k = (0.34, −0.21, 0.32)", "distance_to_the_next_valence_band_of_its_spin_eV": 1.04, "distance_to_the_valence_top_of_the_other_spin_eV": 1.04}, "structure": {"cell": {"a": 8.379, "c": 21.439}, "sites": [["Ti", "3a", 0, 0, 0.0004], ["V", "3a", 0, 0, 0.2209], ["V", "3a", 0, 0, 0.4986], ["V", "3a", 0, 0, 0.7181], ["P", "9b", 0.0024, 0.2827, 0.1097], ["P", "9b", 0.0576, 0.673, 0.277], ["O", "9b", -0.0018, 0.8183, 0.5503], ["O", "9b", 0.0604, 0.2107, 0.0544], ["O", "9b", 0.0589, 0.2103, 0.7681], ["O", "9b", 0.0035, 0.8235, 0.2692], ["O", "9b", 0.153, 0.4875, 0.1179], ["O", "9b", 0.1791, 0.7286, 0.6181], ["O", "9b", 0.1541, 0.4816, 0.8363], ["O", "9b", 0.1841, 0.7283, 0.3334]], "relaxed_in": "r²SCAN+U (U = 1.4 eV on Ti and 1 eV on V)", "starting_structure": "a calculated one from the Materials Project"}, "ground_state": {"method": "r²SCAN+U", "program": "dft", "energy_above_hull_meV_per_atom": 29, "magnetic_order": "ferromagnetic", "kind_of_order_is_decided_in_this_method": false}, "notes_on_the_results": {"notes": ["Holes, whose edge lies at a point near k = (0.34, −0.21, 0.32): 68 mₑ in the ab plane and 41.9 along c, with a harmonic mean of 56. Their density-of-states mass, that of one band with both spins which would hold as many carriers as all their valleys do, is 14.4 mₑ. At the edge's own wavevector, the next band of its spin lies 1.05 eV lower. Among the states within 0.1 eV of the edge, that vertical distance falls to about 1.04 eV. The other spin's edge lies about 1.04 eV lower.", "The gap of these bands, 0.73 eV, is well under HSE06's, 2.07, but HSE06 can overstate the gaps of such compounds, so either may be the nearer.", "The remaining notes are on the crystal's structure and ground state.", "The magnetic order is undecided, since the lowest states are too close to rank with confidence. The spins lie 8.4 Å or more apart and hardly couple, so they would be paramagnetic at all but the lowest temperatures."], "on_the_method": {"known_error": "We have no test on magnets or on bands as narrow as its electrons' and holes', whose masses depend strongly on the functional and the U, and whose real carriers often hop as small polarons."}}, "run_times": {"this_property": ["r²SCAN+U single point with band energies, 6 runs (34 atoms, 98 k-points, spin-polarised): from 33 s (bands at 23 k-points) to 4.8 min (bands at 320 k-points) on 16 vCPUs (AMD EPYC), summing to 14 min.", "BoltzTraP2, band interpolation and Boltzmann transport (34 atoms, 13 bands, 212 irreducible k-points): 6 s on 4 vCPUs (AMD EPYC).", "Together these used 3.8 vCPU-hours."]}}